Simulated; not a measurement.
{"formula": "Zr2TiNi3PdAs4", "space_group": "Pm", "property": "plasma frequency and Fermi velocity", "method": {"name": "r²SCAN", "program": "The DFT code and BoltzTraP2 26.3.1", "known_error": "In our tests on 28 metals, its plasma frequencies missed the measured ones by 13% in the median and were mostly too high, most of all in the magnets Fe and FeSn, at 1.7 and 2.6 times the measured."}, "notes": ["BoltzTraP2 interpolated the bands from 2275 irreducible k-points. The sums over the Fermi surface are at 300 K, without spin–orbit coupling. The plasma frequency is Drude's, unscreened. All electrons are taken to have one mean free path λ, which isn't calculated. Correlations that make electrons heavier are left out."], "caution": "Some of these results are doubtful; see the notes after them.", "values": {"plasma_frequency_eV": 0.9, "rms_fermi_velocity_1e5_m_per_s": 2.09, "resistivity_times_mean_free_path_1e-16_ohm_m2": 135, "lowest_plasma_frequency_eV": 0.65, "highest_plasma_frequency_eV": 1.12, "resistivity_times_mean_free_path_along_best_axis_1e-16_ohm_m2": 89.4, "resistivity_times_mean_free_path_along_worst_axis_1e-16_ohm_m2": 234}, "structure": {"cell": {"a": 6.405, "b": 3.796, "c": 7.298, "beta": 90.18}, "sites": [["Zr", "1a", 0, 0, 0], ["Zr", "1b", 0.0662, 0.5, 0.3854], ["Ti", "1a", 0.5127, 0, 0.879], ["Ni", "1a", 0.9056, 0, 0.634], ["Ni", "1b", 0.1541, 0.5, 0.7501], ["Ni", "1b", 0.6891, 0.5, 0.1284], ["Pd", "1a", 0.392, 0, 0.2661], ["As", "1a", 0.2934, 0, 0.5959], ["As", "1a", 0.7739, 0, 0.322], ["As", "1b", 0.304, 0.5, 0.0513], ["As", "1b", 0.7734, 0.5, 0.7946]], "relaxed_in": "r²SCAN", "starting_structure": "a calculated one from the Open Quantum Materials Database"}, "ground_state": {"method": "r²SCAN", "program": "dft", "energy_above_hull_meV_per_atom": 28, "magnetic_order": "none"}, "notes_on_the_results": {"notes": ["The plasma frequency is 1.12 eV along b, 0.87 at 11° from [101] and 0.65 at 18° from [10−1], with a root mean square of 0.90. On their own k-mesh, these sums have 0.12 states per eV and atom at the Fermi level.", "The resistivity times λ is 89.4 × 10⁻¹⁶ Ω m² along b, 148 at 14° from [101] and 234 at 22° from [10−1], with a harmonic mean of 135.", "In this method it has few carriers, whose number rests on a slight overlap of the bands, so these figures are only rough."]}, "run_times": {"this_property": ["r²SCAN single point with band energies, 8 runs (11 atoms, 252 k-points): from 24 s (bands at 124 k-points) to 96 s (bands at 1,137 k-points) on 16 vCPUs (AMD EPYC), summing to 6.2 min.", "BoltzTraP2, band interpolation and Boltzmann transport, 4 runs (11 atoms, 4 bands): from 3 s (124 irreducible k-points) to 20 s (2,275 irreducible k-points) on 4 vCPUs (AMD EPYC), summing to 31 s.", "Together these used 1.7 vCPU-hours."]}}